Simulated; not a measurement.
{"formula": "Ba3Lu2O6", "space_group": "I4/mmm", "property": "electronic permittivity and Born charges", "method": {"name": "HSE06 perturbation theory, with the ions held, on the structure from r²SCAN", "program": "dft", "known_error": "In our tests of HSE06 on 19 crystals without moments, the electronic permittivity was typically 2% from the measured one, and at worst 35% too low."}, "notes": ["The indices and the reflectance, at normal incidence, hold well below the gap and above the vibrations, and the polarisability is by Clausius and Mossotti's relation. A single permittivity is a mean over directions, and the single index and the reflectance follow from the mean electronic permittivity. The principal indices are listed lowest first, and the birefringence is their spread.", "Tensors have x along a and y in the plane of a and b, and a Born tensor is that of the atom at its site's listed position, with a row for each direction of the field. An element's sites are numbered in the structure's order.", "The structure's stability wasn't tested in HSE06.", "The remaining notes are on the crystal's structure and ground state.", "The gap in r²SCAN is typically 20 to 30% too narrow, by our tests."], "values": {"electronic_permittivity": 3.66, "refractive_index": 1.91, "principal_refractive_indices": [1.899, 1.899, 1.943], "birefringence": 0.044, "reflectance_below_the_gap": 0.098, "electronic_polarisability_Å3_per_formula_unit": 22.2, "electronic_permittivity_tensor": [[3.61, 0, 0], [0, 3.61, 0], [0, 0, 3.78]], "born_charges_e": [{"site": "Ba1", "mean": 2.7, "tensor": [[2.39, 0, 0], [0, 2.39, 0], [0, 0, 3.31]]}, {"site": "Ba2", "mean": 2.61, "tensor": [[2.41, 0, 0], [0, 2.41, 0], [0, 0, 3.01]]}, {"site": "Lu", "mean": 3.35, "tensor": [[3.76, 0, 0], [0, 3.76, 0], [0, 0, 2.52]]}, {"site": "O1", "mean": -2.34, "tensor": [[-1.87, 0, 0], [0, -1.87, 0], [0, 0, -3.27]]}, {"site": "O2", "mean": -2.48, "tensor": [[-3.26, 0, 0], [0, -2.23, 0], [0, 0, -1.96]]}]}, "structure": {"cell": {"a": 4.296, "c": 21.443}, "sites": [["Ba", "2a", 0, 0, 0], ["Ba", "4e", 0, 0, 0.1825], ["Lu", "4e", 0, 0, 0.3982], ["O", "4e", 0, 0, 0.3021], ["O", "8g", 0, 0.5, 0.0838]], "relaxed_in": "r²SCAN", "starting_structure": "a calculated one, made by putting other elements into a structure from the Materials Project or the Crystallography Open Database and relaxing it with the learned potential PET-OMat"}, "ground_state": {"method": "r²SCAN", "program": "dft", "energy_above_hull_meV_per_atom": 16, "magnetic_order": "none"}, "run_times": {"this_property": ["HSE06 single point (11 atoms, 25 k-points): 11 s on 16 vCPUs (AMD EPYC).", "HSE06 DFPT permittivity and Born charges with their ground state (11 atoms, 25 k-points): 3.0 min on 16 vCPUs (AMD EPYC).", "Together these used 52 vCPU-minutes."]}}